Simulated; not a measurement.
{"formula": "Ra2NH", "space_group": "P-3m1", "property": "refractive index and optical absorption", "method": {"name": "r²SCAN+rVV10 by independent particles, moved to HSE06's gap, without excitons, local fields, phonons or spin–orbit coupling", "program": "dft", "known_error": "In our tests on 54 crystals with direct gaps over 1.2 eV, it missed the refractive index measured below the gap by 3% on average, while Abbe numbers were about a quarter too high, and absorption near the edge was often only half the measured."}, "notes": ["The onsets share the error of HSE06's gap. In our tests on 150 semiconductors to which it gave 1 to 4 eV, HSE06 missed the measured gap by 0.3 eV on average, and was up to about 1 eV too narrow in ionic ones.", "The remaining notes are on the crystal's structure and ground state.", "Nearly all the compounds of Ra from which the hull is built are copies of like elements' compounds, so a missing competing phase is likelier than usual.", "The gap in r²SCAN+rVV10 is typically 20 to 30% too narrow, by our tests."], "caution": "Some of these results are doubtful; see the notes after them.", "structure": {"cell": {"a": 4.019, "c": 7.049}, "sites": [["Ra", "2d", "1/3", "2/3", 0.2249], ["N", "1a", 0, 0, 0], ["H", "1b", 0, 0, 0.5]], "relaxed_in": "r²SCAN+rVV10", "starting_structure": "a guess, made by putting other elements into another crystal's structure, with its cell estimated from like compounds, by learned potentials and a fit to DFT's volumes"}, "values": {"refractive_index_at_long_wavelengths": 2.63, "electronic_permittivity": 6.91, "refractive_index_at_589_nm": 3.03, "refractive_index_at_589_nm_by_polarisation": {"across c": 3.02, "along c": 3.05}, "birefringence_at_long_wavelengths": 0.005, "birefringence_at_589_nm": 0.03, "abbe_number": null, "onset_of_direct_absorption_at_1_per_μm_eV": 2.51, "onset_above_band_gap_eV": 0.69, "onset_of_direct_absorption_at_10_per_μm_eV": 2.69, "direct_absorption_at_589_nm_per_μm": 0, "efficiency_of_an_ideal_solar_cell_0.5_μm_thick_by_direct_absorption_percent": 8.9}, "ground_state": {"method": "r²SCAN+rVV10", "program": "dft", "energy_above_hull_meV_per_atom": 0, "magnetic_order": "none"}, "notes_on_the_results": {"notes": ["Every transition is moved up by 0.54 eV, which makes the least direct gap 2.37 eV, as in HSE06. The band gap in HSE06 is 1.82 eV, and without phonons nothing is absorbed between the two.", "The transition across r²SCAN+rVV10's least direct gap, at L, is weak: its Kane energy 2|p|²/m is 0.13 eV, as a mean over polarisations (0.05 across c and 0.29 along c). The first transition at that point whose mean Kane energy is 1 eV or more lies 0.28 eV higher.", "Some polarisation reaches 1 per μm at 2.46 eV, and at 2.56 eV all of them do, a spread of 0.10 eV. By axis, it is first reached at 2.56 eV across c and 2.46 eV along c.", "Up to 9 eV, the mean ε₂, smoothed by 0.1 eV, has peaks of 17 at 3.4 eV and 6.5 at 5.7 eV.", "The mean index rises by 0.6122 from 656 to 486 nm, for an Abbe number of 3.3, which doesn't count, since the crystal absorbs at or near those wavelengths.", "Sunlight (AM1.5G) offers 19.0 mA/cm² above the band gap of 1.82 eV, of which a film 500 nm thick on a mirror, with no reflection at its front, absorbs 6.5 by direct transitions. With only the radiative loss of a perfect absorber with that gap, a film's efficiency would be 8.9%. With so indirect a gap a real film also absorbs with a phonon's help, as silicon does, and could be far more efficient.", "Spin–orbit coupling, which is left out, narrows the least direct gap by 0.12 eV, and may move the onsets by as much."]}, "run_times": {"this_property": ["HSE06 single point with band energies (4 atoms, 196 k-points, bands at 4 k-points): 21 s on 16 vCPUs (AMD EPYC).", "r²SCAN+rVV10 single point with independent-particle optics, 2 runs (4 atoms, 196 k-points): 7 s (1 k-point for the optics, 18 empty bands) and 3.4 min (29 empty bands, k·p interpolation between the k-points) on 4 vCPUs (AMD EPYC).", "Together these used 20 vCPU-minutes."]}}